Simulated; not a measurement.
{"formula": "HfGa2Al8", "space_group": "Immm", "property": "orbital make-up of the electronic states", "method": {"name": "r²SCAN, with Löwdin's projections of the states", "program": "our DFT code", "known_error": "In our tests on 61 crystals, our DFT code and VASP agreed within 0.05 eV on a centre and 1 point on a share nine times in ten, but another choice of orbitals often changes a share by 10 to 60% of itself, and typically moves a centre by 0.1 eV, or by 0.3 for an early metal's d and 0.7 for a metal's p."}, "notes": ["Our DFT code projects the states on free atoms' orbitals, made orthogonal by Löwdin's method, and our own script averages over energy, so counts and shares are approximate.", "A shell's centre is the mean energy of the middle 80% of its filled states, over all its element's atoms, and its marks are the means around their 10% and 90% points. Its count includes its share of the bonds, so a formally empty shell has one too.", "Energies are from the Fermi level, and states are counted down to −17 eV. A shell may have gaps between its marks, so its centre is a mean and needn't be a level. Weight in a distant band can pull a mark far out, and the centre too.", "Densities of states are of both spins, and are converged to about 5%, except beside narrow peaks and in dips. Those at the Fermi level are averaged over about 0.1 eV, so beside a steep edge they take in its tail.", "The rest of the states lies in shells that aren't named, such as most elements' outer s, or in no orbital, as between the atoms. Most metals' empty p shells aren't projected on, so their neighbours' counts and shares take in part of that weight.", "These states are calculated without spin–orbit coupling, which would split Hf 5d."], "structure": {"cell": {"a": 3.872, "b": 8.157, "c": 12.142}, "sites": [["Hf", "2a", 0, 0, 0], ["Ga", "4i", 0, 0, 0.3608], ["Al", "4h", 0, 0.2473, 0.5], ["Al", "4j", 0.5, 0, 0.1781], ["Al", "8l", 0, 0.2513, 0.1662]], "relaxed_in": "r²SCAN", "starting_structure": "a calculated one from the Alexandria database"}, "values": {"filled_shells": {"Hf 5d": {"electrons_per_atom": 3.6, "centre_eV": -2.32, "lower_mark_eV": -5.5, "upper_mark_eV": -0.5}, "Ga 4s": {"electrons_per_atom": 1.1, "centre_eV": -5.97, "lower_mark_eV": -9.9, "upper_mark_eV": -1.7}, "Ga 4p": {"electrons_per_atom": 2.0, "centre_eV": -3.8, "lower_mark_eV": -8.3, "upper_mark_eV": -0.5}, "Al 3p": {"electrons_per_atom": 2.0, "centre_eV": -4.04, "lower_mark_eV": -8.6, "upper_mark_eV": -0.8}}, "states_at_the_fermi_level_per_eV_per_atom": 0.37, "mean_states_per_eV_per_atom_in_ranges_from_the_fermi_level": {"−1.5 to 0 eV": 0.38, "−0.3 to 0 eV": 0.38, "0 to 0.3 eV": 0.35, "0 to 1.5 eV": 0.38}, "shares_at_the_fermi_level_percent": {"Al 3p": 40, "Ga 4p": 20, "Hf 5d": 17, "Ga 4s": 4, "the rest": 19}, "states_at_the_fermi_level_per_eV_per_atom_of_its_element": {"Hf 5d": 0.71, "Ga 4s": 0.086, "Ga 4p": 0.4, "Al 3p": 0.21}}, "ground_state": {"method": "r²SCAN", "program": "our DFT code", "energy_above_hull_meV_per_atom": 67, "magnetic_order": "none"}, "notes_on_the_results": {"notes": ["Within 1.5 eV of the Fermi level the density of states, per eV and atom and averaged over about 0.1 eV, is highest (0.48) at +1.35 eV. Within 1.5 eV of the Fermi level it is lowest (0.33) at +0.70 eV."]}, "run_times": {"this_property": ["Our DFT code, r²SCAN single point with density of states (11 atoms, 10×10×10 k-mesh, 19×19×19 k-mesh for the density of states): 46 s on 16 vCPUs (AMD EPYC)."]}}